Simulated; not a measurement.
{"material": "amorphous Hf₀.₇Y₀.₃O₁.₈₅ on GaN", "family": "amorphous insulators on GaN and silicon carbide", "design": {"channel": "GaN", "host": "Hf", "guest": "Y", "share": 0.3, "nitrogen": 0}, "what": "one cell of amorphous Hf₀.₇Y₀.₃O₁.₈₅", "formula": "Hf24Y10O63", "method": "Quenched from the melt with the learned potential PET-MAD, which also gave the vibrations, and relaxed with its cell in r²SCAN (our DFT code). The gap with vibrations is from one snapshot, so its difference from the gap at rest is noisy. A gap is at Γ. It passes over one filled level for every 20 anions, and up to as many empty ones that are spread over fewer than ten atoms. The optical permittivity is from r²SCAN in VASP.", "check_against_measurements": {"summary": "Barriers for holes were compared with 18 photoemission values from three groups, mostly of simple oxides on GaN. A change of insulator within one group's values was 0.63 eV off, against 1.03 eV for predicting no change, but among the metal oxides alone it was hardly better than predicting no change. Barriers for electrons failed the same check (1.6 eV off, no better than no change), and oxynitrides, the interface's own dipole and the other properties are unchecked.", "properties": {"barrier for holes": {"bar": "missed, with an error in a change of 0.63 eV, where 0.5 was allowed and predicting no change gives 1.03", "least_change_taken_as_resolved": "0.65 eV"}}, "failed": {"barrier for electrons": "an error in a change of 1.63 eV, against a bar of 0.50 and 1.60 for predicting no change"}}, "known_limit": "Against 12 measured cases on GaN and SiC, ten of this method's conduction edges were within about 0.8 eV, as often high as low. MgO's was about 3 eV too low, and that of an oxide of Al and Ti 1.5 eV too high. So a change in the barrier for electrons between insulators was no better than predicting none.", "caveats": ["By our own rule, a cell is partly crystallised if its cations' strongest Bragg peak is over half a perfect crystal's. Glassy ones have 0.15 to 0.4 of it, and some lie between.", "The hybrid's gaps of these glasses can miss those of real films by about 2 eV either way. Silica's is 9.9 eV against a measured 8.9 (Afanas'ev and Stesmans, 2000), and MgO's barriers on GaN are 2.3 eV for holes and 0.1 for electrons, against a measured 1.2 and 2.8 (Supardan and colleagues, 2019)."], "quench_ps": 13.8, "partly_crystallised": false, "density_g_cm3": 7.999, "optical_permittivity_zz": 4.078, "gap_ev": {"r2scan": 4.537, "hse06": 5.601, "dielectric_dependent_pbe0": 6.31, "dielectric_dependent_pbe0_with_vibrations": 6.045}, "cations": {"Hf": {"anions_around": 6.417, "median_bond_angstrom": 2.091}, "Y": {"anions_around": 7.1, "median_bond_angstrom": 2.37}}, "largest_force_left_ev_angstrom": 0.027, "structure_from_learned_potential": {"lattice_angstrom": [[10.88, 0.0, 0.0], [0.0, 10.88, 0.0], [0.0, 0.0, 10.88]], "sites_fractional": [["Hf", 0.9668, 0.9726, 0.7343], ["O", 0.3266, 0.7316, 0.8213], ["Hf", 0.1431, 0.9226, 0.1004], ["O", 0.2334, 0.0947, 0.139], ["O", 0.6175, 0.3942, 0.3929], ["O", 0.5664, 0.8668, 0.8089], ["Hf", 0.0744, 0.4452, 0.8234], ["Hf", 0.4248, 0.105, 0.5815], ["Hf", 0.2105, 0.1048, 0.8191], ["Hf", 0.1721, 0.2634, 0.5408], ["Hf", 0.655, 0.9229, 0.6566], ["Y", 0.3062, 0.6452, 0.6407], ["Y", 0.9723, 0.1928, 0.2688], ["O", 0.7202, 0.304, 0.5968], ["O", 0.762, 0.7557, 0.749], ["O", 0.58, 0.1159, 0.117], ["O", 0.2775, 0.1149, 0.4682], ["O", 0.247, 0.771, 0.0892], ["Hf", 0.946, 0.2195, 0.9646], ["O", 0.9488, 0.4081, 0.9717], ["O", 0.0032, 0.8068, 0.7827], ["O", 0.4094, 0.2658, 0.1756], ["O", 0.2508, 0.4827, 0.7818], ["O", 0.404, 0.4023, 0.9714], ["Y", 0.125, 0.9798, 0.4562], ["O", 0.5117, 0.1357, 0.3974], ["Hf", 0.2874, 0.7348, 0.2738], ["O", 0.4731, 0.3013, 0.5957], ["O", 0.0257, 0.0692, 0.8834], ["Y", 0.7334, 0.005, 0.0581], ["O", 0.9798, 0.9943, 0.3198], ["O", 0.1383, 0.2767, 0.89], ["O", 0.5767, 0.3076, 0.8395], ["O", 0.7045, 0.5335, 0.6695], ["O", 0.4696, 0.5139, 0.7207], ["Hf", 0.5177, 0.7684, 0.4521], ["O", 0.142, 0.6171, 0.2828], ["O", 0.2283, 0.9579, 0.9365], ["O", 0.2124, 0.9039, 0.2795], ["O", 0.4168, 0.62, 0.179], ["Hf", 0.846, 0.7506, 0.1962], ["O", 0.5276, 0.6531, 0.9551], ["O", 0.8928, 0.5865, 0.1276], ["O", 0.7484, 0.0557, 0.5063], ["Hf", 0.6715, 0.2092, 0.435], ["O", 0.9025, 0.7492, 0.3706], ["O", 0.7441, 0.1949, 0.9558], ["Hf", 0.7126, 0.2005, 0.7705], ["O", 0.323, 0.7576, 0.4608], ["O", 0.2331, 0.4477, 0.1231], ["Y", 0.7705, 0.4615, 0.2663], ["O", 0.7849, 0.2474, 0.302], ["O", 0.5839, 0.0985, 0.6857], ["O", 0.2848, 0.2301, 0.6903], ["O", 0.9062, 0.0995, 0.0987], ["O", 0.4844, 0.899, 0.0486], ["O", 0.6799, 0.6554, 0.2444], ["Hf", 0.8629, 0.4199, 0.6433], ["O", 0.0995, 0.5827, 0.9548], ["O", 0.477, 0.571, 0.45], ["O", 0.9516, 0.9031, 0.5582], ["O", 0.51, 0.7218, 0.6344], ["Hf", 0.5547, 0.2783, 0.0316], ["O", 0.8851, 0.2807, 0.7757], ["Hf", 0.563, 0.7405, 0.1176], ["Hf", 0.5994, 0.6684, 0.781], ["Y", 0.4519, 0.4433, 0.2695], ["O", 0.737, 0.7856, 0.0344], ["Hf", 0.0759, 0.5231, 0.425], ["Y", 0.3143, 0.5923, 0.9818], ["O", 0.7053, 0.8085, 0.5071], ["Hf", 0.3956, 0.8875, 0.8803], ["O", 0.0697, 0.2777, 0.1125], ["Hf", 0.0496, 0.4747, 0.12], ["O", 0.6178, 0.4071, 0.1396], ["Hf", 0.5677, 0.4562, 0.5667], ["O", 0.3608, 0.1865, 0.9199], ["O", 0.2197, 0.4068, 0.4386], ["Hf", 0.3971, 0.3501, 0.7887], ["O", 0.8891, 0.5166, 0.4877], ["O", 0.0539, 0.3833, 0.6324], ["O", 0.0428, 0.1801, 0.4542], ["O", 0.1148, 0.0579, 0.6608], ["O", 0.9789, 0.4181, 0.2859], ["O", 0.4722, 0.8312, 0.2791], ["Y", 0.9163, 0.6977, 0.9196], ["O", 0.7892, 0.0209, 0.7655], ["O", 0.1066, 0.6424, 0.5605], ["O", 0.931, 0.5531, 0.7581], ["Hf", 0.2593, 0.2681, 0.063], ["Y", 0.4246, 0.0496, 0.2263], ["Hf", 0.8314, 0.9256, 0.4052], ["O", 0.9812, 0.8288, 0.0806], ["O", 0.7447, 0.9135, 0.2416], ["O", 0.5019, 0.9371, 0.5361], ["O", 0.3534, 0.0036, 0.7353], ["Y", 0.9042, 0.7055, 0.5967]]}, "structure_after_r2scan": {"lattice_angstrom": [[10.846, 0.03, -0.079], [0.03, 10.991, 0.022], [-0.079, 0.022, 10.764]], "sites_fractional": [["Hf", 0.9709, 0.9683, 0.7396], ["O", 0.3221, 0.7308, 0.8185], ["Hf", 0.1412, 0.9241, 0.0959], ["O", 0.2366, 0.0931, 0.1363], ["O", 0.6117, 0.3939, 0.3909], ["O", 0.5679, 0.8643, 0.8073], ["Hf", 0.074, 0.443, 0.8225], ["Hf", 0.4263, 0.1037, 0.5815], ["Hf", 0.2139, 0.1047, 0.8207], ["Hf", 0.1765, 0.2664, 0.5372], ["Hf", 0.6585, 0.9248, 0.6598], ["Y", 0.3047, 0.6429, 0.6386], ["Y", 0.9693, 0.195, 0.2713], ["O", 0.7186, 0.3054, 0.596], ["O", 0.7639, 0.7539, 0.7498], ["O", 0.5864, 0.1141, 0.113], ["O", 0.2762, 0.1155, 0.4685], ["O", 0.2421, 0.7713, 0.0867], ["Hf", 0.9493, 0.2201, 0.9657], ["O", 0.9497, 0.4076, 0.9737], ["O", 0.0063, 0.8042, 0.7879], ["O", 0.415, 0.2626, 0.1759], ["O", 0.2494, 0.4814, 0.7807], ["O", 0.4051, 0.403, 0.9722], ["Y", 0.1228, 0.9821, 0.4584], ["O", 0.5124, 0.1311, 0.3966], ["Hf", 0.2827, 0.7363, 0.2732], ["O", 0.4697, 0.301, 0.5928], ["O", 0.0307, 0.0699, 0.8878], ["Y", 0.7382, 0.0024, 0.0518], ["O", 0.9732, 0.9997, 0.3248], ["O", 0.1397, 0.2767, 0.8912], ["O", 0.5782, 0.3066, 0.8378], ["O", 0.7028, 0.533, 0.668], ["O", 0.4698, 0.5126, 0.7223], ["Hf", 0.5153, 0.7697, 0.4545], ["O", 0.1409, 0.6143, 0.2831], ["O", 0.2333, 0.9573, 0.9349], ["O", 0.2014, 0.9008, 0.2781], ["O", 0.4149, 0.6233, 0.1765], ["Hf", 0.8478, 0.7504, 0.1961], ["O", 0.5241, 0.6567, 0.9542], ["O", 0.8965, 0.5879, 0.1288], ["O", 0.7471, 0.0587, 0.5061], ["Hf", 0.6686, 0.2115, 0.4328], ["O", 0.9031, 0.7535, 0.373], ["O", 0.7487, 0.1972, 0.9556], ["Hf", 0.7159, 0.202, 0.7694], ["O", 0.3197, 0.7605, 0.4619], ["O", 0.2387, 0.4448, 0.1301], ["Y", 0.7681, 0.4645, 0.2682], ["O", 0.7823, 0.2508, 0.3014], ["O", 0.5865, 0.0992, 0.6876], ["O", 0.2832, 0.2304, 0.6916], ["O", 0.9095, 0.0988, 0.0993], ["O", 0.4847, 0.8995, 0.048], ["O", 0.6817, 0.6565, 0.2456], ["Hf", 0.8606, 0.4224, 0.6405], ["O", 0.1008, 0.5777, 0.9565], ["O", 0.4733, 0.5728, 0.4478], ["O", 0.9475, 0.9045, 0.5622], ["O", 0.5072, 0.718, 0.6353], ["Hf", 0.5585, 0.2778, 0.0311], ["O", 0.889, 0.2835, 0.7746], ["Hf", 0.5626, 0.7415, 0.1185], ["Hf", 0.6003, 0.6668, 0.7809], ["Y", 0.4443, 0.445, 0.2643], ["O", 0.736, 0.7824, 0.0321], ["Hf", 0.074, 0.521, 0.4269], ["Y", 0.3132, 0.5926, 0.9807], ["O", 0.7033, 0.8109, 0.5081], ["Hf", 0.3962, 0.8832, 0.8773], ["O", 0.0725, 0.2779, 0.1166], ["Hf", 0.0528, 0.4732, 0.1235], ["O", 0.6175, 0.4091, 0.1376], ["Hf", 0.5632, 0.4553, 0.5657], ["O", 0.3641, 0.189, 0.9219], ["O", 0.223, 0.4088, 0.4355], ["Hf", 0.3966, 0.3508, 0.7897], ["O", 0.8843, 0.5191, 0.4839], ["O", 0.0535, 0.3862, 0.6249], ["O", 0.0427, 0.1823, 0.4584], ["O", 0.1188, 0.0481, 0.6645], ["O", 0.9777, 0.4167, 0.288], ["O", 0.4688, 0.8306, 0.279], ["Y", 0.9157, 0.6936, 0.9201], ["O", 0.7932, 0.0212, 0.7717], ["O", 0.1047, 0.6411, 0.5609], ["O", 0.9304, 0.5521, 0.7569], ["Hf", 0.2615, 0.2669, 0.0657], ["Y", 0.4311, 0.047, 0.2194], ["Hf", 0.8273, 0.9279, 0.4052], ["O", 0.978, 0.8316, 0.0786], ["O", 0.7425, 0.9123, 0.2378], ["O", 0.5013, 0.9359, 0.5401], ["O", 0.3579, 0.0057, 0.7373], ["Y", 0.9032, 0.7064, 0.5949]]}, "run_times": ["r²SCAN and HSE06 on the channel's crystal in our DFT code (4 atoms): 11 s on 16 vCPUs (Intel Xeon).", "melt, quench and vibrations of the glass with PET-MAD, 6 runs (97 atoms): 1,533 to 2,542 s each on 4 vCPUs (AMD EPYC).", "r²SCAN relaxation of the glass in our DFT code, 6 runs (97 atoms): 140 to 791 s each on 16 vCPUs (AMD EPYC, Intel Xeon).", "levels of the glass in our DFT code, once with HSE06 and twice with dielectric-dependent PBE0, 6 runs (97 atoms): 467 to 721 s each on 16 vCPUs (AMD EPYC, Intel Xeon).", "melt and quench of the insulator on the channel with PET-MAD, 10 runs (291 atoms): 1,187 to 2,361 s each on 16 vCPUs (AMD EPYC, Intel Xeon).", "r²SCAN relaxation of the stack in our DFT code, 10 runs (381 atoms): 486 to 1,016 s each on 16 vCPUs (AMD EPYC, Intel Xeon)."]}